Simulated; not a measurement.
{"formula": "Mg2AlSbO6", "space_group": "R3", "property": "spin–orbit splittings at the band edges", "method": {"name": "r²SCAN with spin–orbit coupling", "program": "dft", "known_error": "In our tests on 11 semiconductors with no atom heavier than tellurium, r²SCAN's split-off energies were typically 5% under the measured ones (in Carrier and Wei, arXiv:cond-mat/0403409), while its gaps are usually too narrow, and its spin splittings have had only one test against measurement (Sakano et al., arXiv:1205.3005)."}, "notes": ["The bands, and so the gap, were made self-consistent with spin–orbit coupling, with no atom moved.", "Coordinates of k are in the reciprocal axes of the conventional cell.", "The remaining notes are on the crystal's structure and ground state.", "The gap in r²SCAN is typically 20 to 30% too narrow, by our tests."], "values": {"r²SCAN_gap_without_the_coupling_eV": 4.15, "r²SCAN_gap_with_the_coupling_eV": 4.15, "valence_top_at": "near k = (0.14, 0.14, 0.06)", "conduction_bottom_at": "Γ", "valence_spin_splitting_meV": 7, "conduction_spin_splitting_meV": 0, "conduction_spin_splitting_coefficient_α_eV_Å": "under 0.05"}, "structure": {"cell": {"a": 5.072, "c": 13.479}, "sites": [["Mg", "3a", 0, 0, 0], ["Mg", "3a", 0, 0, 0.4996], ["Al", "3a", 0, 0, 0.2111], ["Sb", "3a", 0, 0, 0.7088], ["O", "9b", 0.0453, 0.6994, 0.2784], ["O", "9b", 0.0508, 0.3579, 0.7806]], "relaxed_in": "r²SCAN", "starting_structure": "a calculated one from the Alexandria database"}, "ground_state": {"method": "r²SCAN", "program": "dft", "energy_above_hull_meV_per_atom": 33, "magnetic_order": "none"}, "notes_on_the_results": {"notes": ["Without the coupling, neither edge is a threefold level that lies clear of the other bands, so no split-off energy is given.", "Spins at the valence edge: the band's two branches lie 7.3 meV apart. The edge is a valley away from the k-points at which time reversal makes them meet, so it has no linear coefficient. Of such points the band comes nearest to the edge at Γ, 104 meV lower, near which its branches part by 2αk, with α of 0.36 eV Å along [0 0 1] and next to nothing across it.", "Spins at the conduction edge: the band's two branches lie within 1 meV of each other. Near Γ they have no splitting that is linear in k, or one with a coefficient under 0.05 eV Å."]}, "run_times": {"this_property": ["r²SCAN+SOC single point with band energies (10 atoms, 98 k-points, with a search for the band edges over many further k-points): 17 s on 16 vCPUs (AMD EPYC)."]}}